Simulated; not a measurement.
{"formula": "ScGaCr2O6", "space_group": "R3", "property": "magnetic ground state among collinear orders", "method": {"name": "r²SCAN+U (U = 1 eV on Cr)", "program": "dft", "known_error": "On oxides and halides with a U in our tests, it told rightly whether a magnet has a net moment or is an antiferromagnet in 158 of 184, missed measured ordered moments by 0.3 μB on average, and gave an order to 10 of 11 that really have none. Its competing phases and elements may have used one too. Put on one zero, their energies agreed within 0.13 meV per atom in nine of ten, but about one magnetic run in fifty ended in another state."}, "notes": ["The moments are spins alone, and a site's is that within a sphere whose radius is about 0.4 of its atom's shortest bond.", "A label such as Cr1 counts that element's sites, in the structure's order.", "In our tests on oxides, the gap in r²SCAN with a U missed measured ones by 0.5 eV on average, and was about as often too wide as too narrow."], "caution": "Some of these results are doubtful; see the notes after them.", "structure": {"cell": {"a": 5.079, "c": 13.655}, "sites": [["Sc", "3a", 0, 0, 0], ["Ga", "3a", 0, 0, 0.4956], ["Cr", "3a", 0, 0, 0.291], ["Cr", "3a", 0, 0, 0.7926], ["O", "9b", 0.0033, 0.3103, 0.8868], ["O", "9b", 0.0204, 0.7155, 0.39]], "relaxed_in": "r²SCAN+U (U = 1 eV on Cr)", "starting_structure": "a calculated one from the Alexandria database"}, "values": {"magnetic_order": "ferromagnetic", "kind_of_order_is_decided_in_this_method": true, "net_moment_μB_per_formula_unit": 6.0, "magnetisation_T": 0.69, "site_moments_μB": {"Cr1": 2.47, "Cr2": 2.44}, "list_of_orders": [{"order": "parallel spins", "energy_meV_per_magnetic_atom": 0}, {"order": "spins opposed in 1/6 of the Cr1–Cr2 pairs at 3.70 Å and 1/6 at 3.73 Å", "energy_meV_per_magnetic_atom": 1.1}, {"order": "spins opposed in 1/3 of the Cr1–Cr2 pairs at 3.70 Å and 1/3 at 3.73 Å", "energy_meV_per_magnetic_atom": 2.3}, {"order": "spins opposed in none of the Cr1–Cr2 pairs at 3.70 Å and all at 3.73 Å", "energy_meV_per_magnetic_atom": 2.9}, {"order": "spins opposed in all of the Cr1–Cr2 pairs at 3.70 Å and none at 3.73 Å", "energy_meV_per_magnetic_atom": 6.2}]}, "ground_state": {"method": "r²SCAN+U", "program": "dft", "energy_above_hull_meV_per_atom": 38}, "notes_on_the_results": {"notes": ["By their coarse meshes of k-points, the list's energies can be several meV off.", "This is the lowest state found from ten collinear starts. The list's distances and energies, per Cr, are from rougher runs with fewer k-points, on the structure relaxed from parallel spins. With the two compared states relaxed and with the full k-points, the best other state of short period lies 1.9 meV per Cr higher. An order that turns over less often, as with two layers up and two down, lies closer to parallel spins, at +1.1 meV per Cr with the full k-points, but isn't counted as the best other state. The list leaves out further states, from +4.1 up."]}}